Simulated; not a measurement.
{"material": "amorphous SiO₂/largely crystalline HfO₂ with an oxide layer of 75% Nb and 25% Lu", "family": "dipole layers between amorphous silica and largely crystalline hafnia", "design": {"dopant": "Lu", "codopant": "Nb", "share": 75}, "added_cations_1e14_per_cm2": {"Lu": 1.81, "Nb": 5.44}, "method": "Learned potentials made this structure. NEP89 quenched the two films, and PET-MAD relaxed them, and then, with every mass set to 25 u, melted the middle of the stack at 5000 K, held it at 3200 K for 4.5 ps, cooled it to 1400 K in 9 ps and then to 100 K, and relaxed it. r²SCAN at 500 eV (PAW, Γ point, dipole correction) then relaxed it for up to 12 steps, towards 0.12 eV/Å. Atoms tagged 0 stayed where the potentials put them, and those tagged 2 moved as one body. The undoped stacks' and crystalline oxides' values were calculated beforehand in the DFT code, with the same PAW files. A threshold shift is the vacuum step of a blank, which is the same stack with a layer of HfO₂, less this stack's.", "check_against_measurements": "This method missed its check: for six elements, differences between mean shifts were 0.32 V off, where 0.25 was allowed and predicting no change gives 0.44. That supports a large change's direction, and not its size. The other quantities are unchecked. No measured shift was compared for Lu. No measured shift was compared for Nb.", "limits": "There is no silicon channel, gate metal or fixed charge, and the layer was put at the interface by hand. The potentials have no explicit long-range electrostatics. PET-MAD's energies favour large dipoles more than r²SCAN's do, so it probably exaggerates differences between layers. The slab's free faces can set its gap. The melt's height is fixed by an assumed volume for each oxide, which the added thickness mostly repeats.", "note": "This is one small glass. Its step scatters from glass to glass by 0.6 to 1.2 V, depending on the layer, so only the mean of many is a prediction. A state's shares are as the DFT code divides it among the atoms, and another division would give other shares.", "zero_of_the_shifts": "The blank only adds HfO₂ to HfO₂, which should shift nothing, yet its vacuum step lies 0.26 ± 0.05 V from that of the stack with no layer, for an unknown cause. So the zero of these shifts is unsure by about that much, and those from the blank were mostly more negative than the measured ones. This layer's mean shift is negative from the blank and positive from the stack with no layer, so the calculation doesn't show which way it moves a threshold.", "threshold_shift_of_all_cells_V": {"mean": -0.07, "standard_error": 0.066, "cells": 128, "mean_from_the_stack_with_no_layer": 0.194}, "r2SCAN": {"vacuum_step_hafnia_less_silica_eV": -1.259, "slab_gap_eV": 2.964, "highest_filled_state_shares": {"O": 0.95, "Si": 0.0, "Hf": 0.05, "Nb": 0.0, "Lu": 0.01}, "lowest_empty_state_shares": {"O": 0.33, "Si": 0.0, "Hf": 0.05, "Nb": 0.62, "Lu": 0.0}, "threshold_shift_V": -0.401, "largest_force_left_eV_per_angstrom": 0.058, "dopants": {"Lu": {"effective_coordination_number": 5.28, "oxygen_bond_angstrom": 2.166, "share_of_its_oxygens_on_Si": 0.27, "share_of_its_oxygens_on_Hf": 0.64}, "Nb": {"effective_coordination_number": 4.74, "oxygen_bond_angstrom": 1.928, "share_of_its_oxygens_on_Si": 0.12, "share_of_its_oxygens_on_Hf": 0.73}}, "Si_O_Si_bridges": 45, "oxygens_on_one_Si": 6, "O_O_bonds": 0}, "structure_from_the_learned_potentials": {"cell_angstrom": [10.5, 10.5, 30.0], "elements": "O O O O O O Si O O O O Si O Si O O O O O O Si Si O O O Si O O Si Si O O Si O O O Si Si O O O Si O Si O Si O O O O O Si Si Si O O Si Si O Si O Si O Si O O O Si O O O Si O Hf Hf O O Hf O Hf Hf O O Hf O O Hf O O O O O Hf Hf Hf O O O O O O Hf O Hf O O O Hf O Hf O Hf Hf Hf O O Hf O O O O O O Hf O O O O O O O O Hf O O O Hf Hf O O Hf Hf O O O O O O O O O O O O O Nb O O Lu Lu Nb Nb Nb O Nb O O Nb O O", "tags": "01110010100100101010101110010100001011001011010001100111001001001101110112221122112222222111111122212222122211122111112121111222112112212122211111111111111111111111111111", "positions_angstrom": [[5.513, 0.102, 5.727], [9.898, 0.66, 10.137], [10.46, 6.404, 12.322], [5.414, 6.128, 12.745], [1.048, 9.253, 6.49], [4.401, 6.578, 8.615], [4.352, 3.407, 9.865], [0.268, 1.223, 5.686], [5.248, 0.204, 12.74], [9.171, 1.807, 7.672], [7.974, 6.078, 5.558], [3.512, 3.086, 14.669], [6.774, 4.021, 6.536], [9.333, 6.546, 8.299], [7.122, 1.808, 12.082], [2.059, 8.61, 8.804], [6.204, 7.058, 10.426], [5.366, 3.629, 8.618], [9.381, 6.806, 9.918], [2.837, 3.448, 9.177], [5.087, 7.721, 9.533], [8.251, 4.642, 6.336], [4.749, 2.097, 10.757], [7.98, 7.246, 12.224], [4.37, 3.754, 13.453], [6.03, 10.327, 8.741], [4.247, 4.987, 6.573], [6.344, 0.119, 10.274], [10.263, 1.562, 8.824], [2.472, 8.724, 10.333], [8.074, 7.434, 7.745], [4.642, 2.486, 6.318], [9.298, 1.867, 6.052], [9.106, 3.44, 5.614], [0.386, 0.73, 12.639], [2.879, 0.58, 6.226], [5.842, 1.106, 11.471], [1.464, 6.101, 11.761], [4.71, 0.629, 8.2], [7.489, 8.835, 5.631], [2.133, 2.417, 14.057], [4.408, 0.924, 6.61], [1.904, 7.51, 11.179], [1.05, 2.211, 12.869], [7.22, 0.104, 7.687], [4.203, 5.052, 12.493], [5.75, 8.758, 8.504], [9.016, 5.047, 7.725], [2.831, 7.26, 6.67], [1.753, 2.666, 11.478], [1.766, 10.06, 10.881], [1.318, 0.357, 6.606], [1.547, 7.996, 7.397], [1.524, 3.54, 10.127], [2.669, 5.606, 12.745], [1.271, 5.066, 10.542], [7.268, 7.373, 6.311], [4.265, 6.544, 6.993], [8.79, 6.785, 16.402], [5.257, 3.793, 7.005], [1.049, 0.831, 8.143], [6.728, 6.292, 11.735], [5.643, 7.14, 6.351], [7.098, 10.354, 6.075], [4.327, 4.633, 10.932], [4.074, 8.614, 10.449], [0.276, 7.023, 7.679], [0.21, 10.319, 11.294], [2.144, 6.38, 17.129], [0.196, 3.023, 9.38], [8.124, 0.929, 5.414], [9.417, 7.366, 11.471], [4.436, 1.892, 18.447], [0.367, 1.908, 24.156], [0.368, 7.162, 24.154], [5.62, 3.061, 24.577], [7.258, 7.463, 18.608], [6.992, 7.537, 16.448], [9.122, 8.312, 24.578], [9.119, 9.747, 23.05], [9.124, 3.504, 19.171], [9.208, 9.984, 20.914], [2.113, 8.31, 24.58], [7.367, 7.164, 24.159], [7.367, 0.658, 22.569], [3.867, 0.658, 22.567], [2.118, 4.496, 23.057], [5.618, 8.312, 24.586], [9.118, 5.87, 24.527], [10.411, 1.9, 18.62], [2.167, 10.074, 20.969], [9.07, 2.079, 20.668], [3.744, 6.103, 20.477], [0.55, 0.892, 20.485], [7.391, 0.985, 20.56], [9.126, 4.755, 20.904], [7.371, 3.384, 22.762], [3.868, 5.909, 22.572], [0.371, 5.901, 22.574], [1.869, 9.943, 16.822], [0.369, 3.375, 22.765], [3.867, 7.16, 24.158], [5.615, 0.62, 24.524], [2.117, 9.745, 23.049], [0.45, 9.991, 18.942], [0.368, 8.625, 22.756], [2.12, 5.868, 24.528], [5.619, 4.501, 23.053], [6.707, 8.673, 14.711], [3.788, 0.844, 20.391], [5.286, 6.535, 16.27], [5.617, 9.749, 23.055], [9.122, 4.499, 23.056], [7.335, 6.075, 20.438], [5.475, 4.744, 20.818], [5.533, 9.998, 20.888], [9.201, 8.788, 19.253], [9.232, 4.037, 17.081], [2.116, 3.057, 24.585], [3.85, 9.948, 18.747], [3.868, 3.383, 22.768], [3.773, 4.709, 18.921], [9.067, 7.259, 20.56], [0.444, 6.09, 20.473], [7.537, 1.912, 18.406], [9.117, 0.618, 24.522], [3.869, 8.632, 22.769], [0.367, 0.651, 22.57], [5.658, 7.27, 20.698], [0.173, 4.867, 18.88], [7.367, 5.91, 22.574], [2.09, 4.91, 21.006], [5.568, 8.699, 19.265], [9.118, 3.06, 24.582], [5.616, 5.87, 24.527], [5.72, 2.1, 20.516], [7.368, 1.914, 24.152], [3.571, 0.739, 16.941], [7.367, 8.632, 22.768], [2.116, 0.615, 24.521], [3.867, 1.91, 24.153], [10.467, 5.87, 17.085], [7.394, 9.981, 19.185], [5.453, 4.123, 17.297], [1.977, 1.927, 16.996], [0.361, 4.936, 15.326], [6.888, 0.882, 15.552], [9.905, 8.929, 11.527], [4.212, 9.833, 15.47], [7.342, 4.864, 11.413], [2.071, 7.318, 20.309], [9.069, 9.967, 17.189], [2.184, 1.989, 20.285], [0.095, 7.452, 18.48], [4.307, 1.889, 15.4], [7.478, 0.379, 17.29], [8.092, 3.867, 14.473], [10.264, 3.129, 13.238], [2.158, 8.37, 18.428], [8.252, 3.406, 12.45], [3.911, 5.51, 17.053], [0.512, 0.805, 17.19], [5.411, 3.556, 19.049], [3.262, 4.325, 15.723], [9.671, 3.514, 15.291], [9.993, 1.628, 15.794], [4.147, 7.274, 18.639], [5.703, 10.218, 14.54], [7.283, 4.447, 19.155], [6.19, 9.388, 17.199]]}, "structure_after_r2SCAN": {"cell_angstrom": [10.5, 10.5, 30.0], "elements": "O O O O O O Si O O O O Si O Si O O O O O O Si Si O O O Si O O Si Si O O Si O O O Si Si O O O Si O Si O Si O O O O O Si Si Si O O Si Si O Si O Si O Si O O O Si O O O Si O Hf Hf O O Hf O Hf Hf O O Hf O O Hf O O O O O Hf Hf Hf O O O O O O Hf O Hf O O O Hf O Hf O Hf Hf Hf O O Hf O O O O O O Hf O O O O O O O O Hf O O O Hf Hf O O Hf Hf O O O O O O O O O O O O O Nb O O Lu Lu Nb Nb Nb O Nb O O Nb O O", "tags": "01110010100100101010101110010100001011001011010001100111001001001101110112221122112222222111111122212222122211122111112121111222112112212122211111111111111111111111111111", "positions_angstrom": [[5.513, 0.102, 5.727], [9.876, 0.668, 10.135], [10.484, 6.414, 12.323], [5.461, 6.073, 12.744], [1.048, 9.253, 6.49], [4.401, 6.578, 8.615], [4.343, 3.428, 9.852], [0.268, 1.223, 5.686], [5.057, 0.258, 12.659], [9.171, 1.807, 7.672], [7.974, 6.078, 5.558], [3.386, 3.15, 14.622], [6.774, 4.021, 6.536], [9.333, 6.546, 8.299], [7.04, 1.811, 12.073], [2.059, 8.61, 8.804], [6.183, 7.121, 10.457], [5.366, 3.629, 8.618], [9.39, 6.789, 9.915], [2.837, 3.448, 9.177], [5.07, 7.737, 9.532], [8.251, 4.642, 6.336], [4.697, 2.107, 10.72], [7.999, 7.177, 12.222], [4.314, 3.746, 13.43], [6.03, 10.327, 8.741], [4.247, 4.987, 6.573], [6.328, 0.129, 10.273], [10.263, 1.562, 8.824], [2.465, 8.741, 10.33], [8.074, 7.434, 7.745], [4.642, 2.486, 6.318], [9.298, 1.867, 6.052], [9.106, 3.44, 5.614], [0.33, 0.714, 12.635], [2.879, 0.58, 6.226], [5.768, 1.117, 11.441], [1.483, 6.111, 11.758], [4.71, 0.629, 8.2], [7.489, 8.835, 5.631], [2.054, 2.402, 14.016], [4.408, 0.924, 6.61], [1.906, 7.51, 11.151], [0.986, 2.203, 12.827], [7.22, 0.104, 7.687], [4.214, 5.052, 12.48], [5.75, 8.758, 8.504], [9.016, 5.047, 7.725], [2.831, 7.26, 6.67], [1.726, 2.622, 11.446], [1.739, 10.064, 10.882], [1.318, 0.357, 6.606], [1.547, 7.996, 7.397], [1.522, 3.533, 10.121], [2.698, 5.65, 12.736], [1.274, 5.051, 10.562], [7.268, 7.373, 6.311], [4.265, 6.544, 6.993], [8.465, 6.899, 16.214], [5.257, 3.793, 7.005], [1.049, 0.831, 8.143], [6.732, 6.272, 11.697], [5.643, 7.14, 6.351], [7.098, 10.354, 6.075], [4.322, 4.654, 10.915], [4.065, 8.648, 10.442], [0.276, 7.023, 7.679], [0.182, 10.306, 11.288], [1.799, 6.519, 16.933], [0.178, 3.031, 9.379], [8.124, 0.929, 5.414], [9.425, 7.343, 11.467], [4.07, 2.036, 18.331], [-0.002, 2.119, 23.967], [-0.002, 7.374, 23.965], [5.251, 3.272, 24.389], [6.904, 7.613, 18.431], [6.67, 7.644, 16.271], [8.752, 8.524, 24.39], [8.749, 9.959, 22.861], [8.767, 3.663, 18.984], [8.841, 10.178, 20.715], [1.743, 8.521, 24.391], [6.998, 7.375, 23.97], [6.998, 0.87, 22.381], [3.497, 0.87, 22.378], [1.748, 4.708, 22.868], [5.248, 8.523, 24.398], [8.748, 6.081, 24.339], [10.043, 2.034, 18.443], [1.806, 10.263, 20.783], [8.703, 2.271, 20.496], [3.37, 6.278, 20.289], [0.189, 1.073, 20.301], [7.038, 1.155, 20.362], [8.772, 4.948, 20.71], [7.002, 3.596, 22.574], [3.498, 6.121, 22.383], [0.001, 6.112, 22.386], [1.507, 10.053, 16.628], [-0.0, 3.587, 22.576], [3.498, 7.372, 23.97], [5.245, 0.832, 24.335], [1.747, 9.957, 22.86], [0.127, 10.131, 18.777], [-0.002, 8.836, 22.567], [1.751, 6.079, 24.34], [5.25, 4.712, 22.864], [6.392, 8.716, 14.529], [3.412, 1.015, 20.222], [4.947, 6.664, 16.117], [5.248, 9.96, 22.866], [8.752, 4.71, 22.867], [6.983, 6.254, 20.248], [5.103, 4.932, 20.627], [5.173, 10.188, 20.687], [8.855, 8.956, 19.072], [8.887, 4.16, 16.875], [1.746, 3.269, 24.396], [3.494, 10.079, 18.568], [3.498, 3.595, 22.579], [3.396, 4.859, 18.744], [8.701, 7.451, 20.391], [0.076, 6.264, 20.279], [7.195, 2.053, 18.232], [8.747, 0.829, 24.334], [3.499, 8.843, 22.581], [-0.002, 0.862, 22.382], [5.303, 7.458, 20.519], [-0.184, 5.012, 18.694], [6.997, 6.122, 22.386], [1.721, 5.095, 20.81], [5.216, 8.86, 19.083], [8.748, 3.271, 24.394], [5.246, 6.081, 24.338], [5.386, 2.296, 20.369], [6.998, 2.126, 23.963], [3.234, 0.822, 16.81], [6.997, 8.843, 22.579], [1.747, 0.827, 24.332], [3.497, 2.122, 23.964], [10.14, 5.995, 16.893], [7.032, 10.126, 18.989], [5.118, 4.271, 17.155], [1.659, 2.03, 16.882], [0.103, 5.028, 15.179], [6.678, 0.97, 15.343], [9.879, 8.917, 11.51], [3.852, 9.943, 15.304], [7.303, 4.87, 11.211], [1.71, 7.495, 20.12], [8.762, 10.084, 17.032], [1.818, 2.175, 20.111], [-0.266, 7.583, 18.308], [4.162, 1.995, 15.426], [7.181, 0.526, 17.102], [7.93, 3.966, 14.14], [10.212, 3.152, 13.137], [1.803, 8.477, 18.203], [8.271, 3.382, 12.157], [3.573, 5.652, 16.897], [0.178, 0.91, 17.033], [5.042, 3.71, 18.904], [2.988, 4.423, 15.579], [9.408, 3.613, 15.116], [9.673, 1.726, 15.624], [3.802, 7.412, 18.452], [5.414, 10.281, 14.464], [6.927, 4.6, 18.993], [5.871, 9.548, 16.967]]}, "run_times": ["melt and quench of 2 cells with the learned potential PET-MAD, 64 runs (170 atoms): 2,197 to 5,024 s each on 4 vCPUs (AMD EPYC, Intel Xeon).", "r²SCAN relaxation, 128 runs (170 atoms): 110 to 1,292 s each on 16 vCPUs (AMD EPYC, Intel Xeon).", "HSE06 single point, 4 runs (170 atoms): 473 to 808 s each on 16 vCPUs (AMD EPYC, Intel Xeon)."]}